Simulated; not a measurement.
{"formula": "CuGaTeS", "space_group": "I2_12_12_1", "property": "lattice thermal conductivity", "of": {"temperature_K": 300}, "method": {"name": "the phonons' Boltzmann equation with three-phonon, four-phonon and isotope scattering, and wave-like tunnelling between branches, on forces from r²SCAN", "program": "The DFT code, phono3py 4.13 and FourPhonon 1.3, with our own scripts for the force constants", "known_error": "In our test of r²SCAN near 300 K on 44 crystals that are bonded in three dimensions, it lay typically 13% above single crystals' measured values and 50% above polycrystals', and one in ten was off by a factor of 2."}, "notes": ["Te and S are ordered here on sites with like surroundings, over which a real sample may mix them at random. The conductivity is the ordered model's. Scattering by disorder is left out, so the disordered alloy's may be several times lower, above all where it mixes unlike masses.", "The conductivity is a mean over directions, for the perfect lattice as it is at 0 K, whether or not that survives to this temperature.", "The force constants were fitted to the forces in 178 randomly displaced supercells, with Born charges found by perturbation theory with r²SCAN.", "The strongest bonds set the cubic forces' share, which says little of a loosely held atom.", "The carriers' medians are weighted by the heat that each mode carries, and that of the free path needn't be the product of the other two. These medians follow whichever modes still carry the heat, so more scattering can raise them.", "Branches are counted from the lowest at each wavevector.", "The phonons' mesh has 1,210 wavevectors, and a listed mode's share of the heat is that of all its equivalent wavevectors together. The modes nearest Γ also stand for the longer waves that the mesh misses, so their shares, and those of the lowest frequencies, depend on the mesh.", "Tunnelling between branches is in the conductivity, and is left out of the shares of the heat and of the medians.", "Wavevectors q are in the reciprocal axes of the conventional cell.", "The values leave out spin–orbit coupling.", "The remaining notes are on the crystal's structure and ground state.", "r²SCAN puts Cu's and Ag's filled d levels too high, so such a compound's gap is typically 0.6 to 1.1 eV too narrow, and can close."], "structure": {"cell": {"a": 5.652, "b": 5.713, "c": 11.261}, "sites": [["Cu", "4c", 0, 0.25, 0.0992], ["Ga", "4c", 0, 0.25, 0.6142], ["Te", "4a", 0.2303, 0, 0.25], ["S", "4b", 0.25, 0.5079, 0]], "relaxed_in": "r²SCAN", "starting_structure": "a calculated one from the Open Quantum Materials Database"}, "values": {"conductivity_W_per_m_K": 5.5, "conductivity_by_axis_W_per_m_K": {"a": 5.5, "b": 5.7, "c": 5.3}, "isotopically_pure_conductivity_W_per_m_K": 5.6, "conductivity_in_100_nm_grains_W_per_m_K": 2.7, "conductivity_by_axis_within_one_100_nm_grain_W_per_m_K": {"a": 2.8, "b": 3.0, "c": 2.4}, "frequency_below_which_heat_is_carried_in_100_nm_grains_cm-1": {"50%": 45, "90%": 80}, "percent_of_heat_by_the_lowest_three_branches_in_100_nm_grains": 85, "lattice_thermal_diffusivity_mm2_per_s": 3.2, "isochoric_heat_capacity_MJ_per_m3_K": 1.71, "heat_carriers": {"median_free_path_nm": 110, "median_speed_km_per_s": 2.2, "median_lifetime_ps": 46, "percent_of_heat_capacity_that_carries_half_the_heat": 0.69}, "frequency_below_which_heat_is_carried_cm-1": {"50%": 36, "90%": 58}, "percent_of_heat_by_frequency_cm-1": {"0 to 20": 15, "20 to 30": 20, "30 to 40": 24, "40 to 50": 20, "50 to 60": 12, "60 to 70": 2, "70 to 80": 1, "over 80": 5}, "percent_of_heat_by_branch": {"1": 38, "2": 32, "3": 22, "4": 1, "5": 1, "6": 1, "7 to 24": 5}, "modes_that_carry_the_most_heat": [{"branch": 3, "at": "q = (0, 0, 1/5)", "equivalent_wavevectors": 2, "frequency_cm-1": 25, "speed_km_per_s": 4.1, "lifetime_ps": 170, "percent_of_heat": 4.0}, {"branch": 3, "at": "q = (0, 1/11, 1/5)", "equivalent_wavevectors": 4, "frequency_cm-1": 36, "speed_km_per_s": 4.2, "lifetime_ps": 60, "percent_of_heat": 2.4}, {"branch": 3, "at": "q = (1/11, 0, 1/5)", "equivalent_wavevectors": 4, "frequency_cm-1": 35, "speed_km_per_s": 4.2, "lifetime_ps": 58, "percent_of_heat": 2.3}, {"branch": 3, "at": "q = (1/11, 1/11, 1/5)", "equivalent_wavevectors": 8, "frequency_cm-1": 45, "speed_km_per_s": 4.2, "lifetime_ps": 32, "percent_of_heat": 2.3}, {"branch": 3, "at": "q = (1/11, 1/11, 0)", "equivalent_wavevectors": 4, "frequency_cm-1": 35, "speed_km_per_s": 4.4, "lifetime_ps": 52, "percent_of_heat": 2.1}, {"branch": 1, "at": "q = (1/11, 1/11, 0)", "equivalent_wavevectors": 4, "frequency_cm-1": 13, "speed_km_per_s": 1.8, "lifetime_ps": 300, "percent_of_heat": 2.0}, {"branch": 1, "at": "q = (1/11, 1/11, 1/5)", "equivalent_wavevectors": 8, "frequency_cm-1": 20, "speed_km_per_s": 2.0, "lifetime_ps": 120, "percent_of_heat": 1.9}, {"branch": 3, "at": "q = (1/11, 0, 0)", "equivalent_wavevectors": 2, "frequency_cm-1": 22, "speed_km_per_s": 4.1, "lifetime_ps": 89, "percent_of_heat": 1.8}], "heat_capacity_weighted_anharmonic_linewidth_percent_of_frequency": 2.9, "cubic_forces_at_classical_thermal_displacements_percent_of_harmonic": 21, "four_phonon_percent_of_heat_carrying_phonons_scattering": 13, "tunnelling_percent_of_conductivity": 2}, "ground_state": {"method": "r²SCAN", "program": "dft", "energy_above_hull_meV_per_atom": 66, "magnetic_order": "none"}, "notes_on_the_results": {"notes": ["The conductivity would be 16% higher without four-phonon scattering, and unchanged in the relaxation-time approximation.", "Our own correction for the longest sound waves, which phono3py's mesh samples poorly, gives 14% of the conductivity.", "The grains' walls are taken to scatter every phonon. The conductivity in grains includes 0.12 W/(m K) of tunnelling, which was calculated again with the walls' scattering added to the modes' widths. The values by axis within one grain include tunnelling.", "By the fitted force constants, the lowest optical mode at Γ is 59 cm⁻¹, with 55% of its kinetic energy on Cu, 24% on Te and 13% on Ga; and the lowest mode of the waves that double the cell, at q = (1/2, 1/2, 0), is 45 cm⁻¹, with 61% of its kinetic energy on Te, 25% on Cu and 13% on Ga. A mode can be low because its atoms are heavy, so these shares needn't show which atom is held most loosely.", "A separate calculation of its harmonic spectrum, by frozen waves, found no imaginary mode at its own wavevectors."]}, "run_times": {"this_property": ["Drawing of randomly displaced supercells: 1 s on 4 vCPUs (Intel Xeon).", "r²SCAN single point, 64 runs: from 9 s to 25 s (both of those: 40 atoms, 9 k-points) on 16 vCPUs, summing to 16 min.", "r²SCAN single point, 118 runs: from 19 s (24 atoms, 12 k-points) to 48 s (32 atoms, 12 k-points) on 4 vCPUs (AMD EPYC), summing to 59 min.", "r²SCAN DFPT permittivity and Born charges with their ground state (8 atoms, 200 k-points, further k-points of its own for the field's response): 56 s on 16 vCPUs (AMD EPYC).", "phono3py and FourPhonon, phonon Boltzmann transport with three-phonon scattering and randomly sampled four-phonon processes, after a fit of force constants to given forces (8 atoms, 1,210 three-phonon q-points): 5.3 min on 16 vCPUs (Intel Xeon).", "Together these used 9.7 vCPU-hours."]}}